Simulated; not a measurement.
{"title": "OH* + H* → H₂O(g), at two neighbouring top atoms (In–OH and In–H) on otherwise H-covered InN(0001)", "sort": "recombinative desorption", "process": "epitaxy on InN from the vapour, or its doping, pretreatment or contamination", "equation": "OH* + H* → H₂O(g)", "surface": "H-covered InN(0001): the face that ends in In. Three top atoms in four bear H, except at the reacting site. The site is two neighbouring top atoms (In and In), of which the first bears OH and the second H. In the equation, * marks a group on the surface.", "series": [{"series": "recombinative desorption, as the crystal changes (reaction: OH* + H* → H₂O(g); face: (0001); cover of the other sites: H; site: two neighbouring top atoms)", "what_changes": "the crystal", "here": "InN, at two neighbouring top atoms (In–OH and In–H), with one top atom in four uncovered"}, {"series": "recombinative desorption, as the reaction changes (crystal: InN; face: (0001); cover of the other sites: H; site: two neighbouring top atoms)", "what_changes": "the reaction", "here": "OH* + H* → H₂O(g), at two neighbouring top atoms (In–OH and In–H), with one top atom in four uncovered"}, {"series": "recombinative desorption, as the face changes (reaction: OH* + H* → H₂O(g); crystal: InN; cover of the other sites: H)", "what_changes": "the face", "here": "(0001), at two neighbouring top atoms (In–OH and In–H), with one top atom in four uncovered"}], "method": {"slab": "The slab has 8 atomic layers, and was built at the bulk's r²SCAN+rVV10 lattice constants. Its lowest two layers are held, as is the underside's ending of H on three dangling bonds in four and BF₃ on the fourth. The top's reconstruction and cover were chosen, and weren't tested against others. For this record DFT relaxed all but the 45 held atoms of the slab's 127 (In₄₈B₃N₄₈H₁₈OF₉), in a periodic cell of 12.25 by 12.25 Å at 120° (1.30 nm²) that is 27.5 Å high.", "dft": "Plane-wave PAW DFT in our DFT code, with a cutoff of 570 eV (around which the plane waves fade out), a 2×2 mesh of k-points shifted from Γ by 0.5 and 0.5 of a step, Gaussian smearing of 0.02 eV and a dipole correction. Each gas is one molecule in a box, at the same cutoff. Structures were converged on r²SCAN+rVV10's own forces, to 0.03 eV/Å unless a doubt says otherwise, by our optimiser, in which a learned potential only chooses the next point. Each energy is then a single point with a search for lower electronic states, magnetic ones included. The values in HSE06-D3(BJ), rev-vdW-DF2 and RPBE are such single points on r²SCAN+rVV10's structures, and not those methods' own minima or saddles. RPBE has no dispersion term, so can put a state that dispersion binds, as it does a large adsorbed molecule, far too high.", "search": "Paths were searched with the potential PET-MAD (PET-MAD-S 1.6, learned from r²SCAN without spin), with D3(BJ) added. From 1 choice of reacting atoms it relaxed 108 poses with the bonds half made, tried to climb from 14 of them to saddles, and drove the bonds from 10 other starts, and found 10 paths, repeats included. 2 of the lowest paths were then tried in DFT. The record gives one that runs downhill from the gas if there is one, and otherwise the lowest, preferring those without side reactions. Each saddle has a negative curvature in DFT, and was followed down on both sides. A lower path, or another reaction altogether, may exist.", "zero_point_terms": "They are harmonic, from the vibrations of 11 atoms at and around the reacting bonds, with all the others held. Each is for r²SCAN+rVV10's own states, and needn't suit a method whose value is between others."}, "known_errors": ["This sort of step missed our check against measurements. Against 6 measured barriers to the desorption of H₂ from Si, Ge and diamond, and of HCl and HBr from Ge, with zero-point terms added and the lowest of our mechanisms for each, r²SCAN+rVV10 was off by 0.33 eV on average (15% of their mean size), and too high in 4. On the same structures the error was 0.34 eV (15%) in HSE06-D3(BJ), 0.43 eV (19%) in rev-vdW-DF2, 0.49 eV (21%) in RPBE. Of 8 differences over 0.3 eV between those cases, r²SCAN+rVV10 had the right sign in 8, and was off by 0.63 eV (39%) on average. Most of the references rest on desorption peaks with an assumed prefactor, and are uncertain by about 15%. The largest misses, on diamond, are each for one mechanism. ", "In 94 random steps of this kind, a second search with two to four times the tries found a path more than 0.1 eV lower, or one with no barrier, in 6, where barriers averaged 1.0 eV. Six slower ones hadn't ended, and neither search can find a mechanism that wasn't among its routes.", "On our structures, mostly of non-metals, VASP's single points repeated 133 of r²SCAN+rVV10's barriers to 0.008 eV on average (1% of their mean size), and 159 reaction energies to 0.012 eV (1%). A finer k-mesh moved such values by under 0.01 eV on average (under 1%), and by 0.17 eV at most.", "Energies are electronic ones, extrapolated to no smearing, with no zero-point, thermal or entropy terms and no spin–orbit coupling. They hold for this slab and coverage, and the slab's size wasn't varied for this case."], "doubts": ["Some of these results are doubtful; see the notes after them."], "reacting_bonds": {"site_and_mechanism": "the two groups join and leave", "bonds_to_form": ["O126–H125"], "bonds_to_break": ["In3–H125"], "bonds_free_to_break_or_stay": ["In6–O126"]}, "outcome": "One saddle was found on the path. The path's largest rise is from the surface before the step to the products apart.", "values": [{"quantity": "barrier", "definition": "The energy of the saddle less that of the surface before the step.", "eV": {"r²SCAN+rVV10": 1.26, "HSE06-D3(BJ)": 1.3, "rev-vdW-DF2": 1.03, "RPBE": 1.0}, "agreement": "The slab's 3 methods with dispersion span 0.27 eV, or 21% of r²SCAN+rVV10's value.", "zero_point_term_to_add_eV": {"r²SCAN+rVV10": -0.07}}, {"quantity": "reverse barrier", "definition": "The energy of the saddle less that of the path's end.", "eV": {"r²SCAN+rVV10": 0.83, "HSE06-D3(BJ)": 0.88, "rev-vdW-DF2": 0.86, "RPBE": 0.82}, "agreement": "The slab's 3 methods with dispersion span 0.05 eV, or 6% of r²SCAN+rVV10's value.", "zero_point_term_to_add_eV": {"r²SCAN+rVV10": -0.19}}, {"quantity": "largest rise", "definition": "Each method's own largest rise from one state to a later one, between the reactants and the products, among the states that it calculated. In r²SCAN+rVV10 it's from the surface before the step to the products apart.", "eV": {"r²SCAN+rVV10": 1.45, "HSE06-D3(BJ)": 1.37, "rev-vdW-DF2": 1.03, "RPBE": 1.0}, "agreement": "The slab's 3 methods with dispersion span 0.42 eV, or 29% of r²SCAN+rVV10's value.", "zero_point_term_to_add_eV": {"r²SCAN+rVV10": 0.03}}, {"quantity": "reaction energy", "definition": "The energy of the products apart less that of the surface before the step. It's negative where the step releases energy. The surface after is the lowest of 2 relaxed forms.", "eV": {"r²SCAN+rVV10": 1.45, "HSE06-D3(BJ)": 1.37, "rev-vdW-DF2": 1.0, "RPBE": 0.67}, "agreement": "The slab's 3 methods with dispersion agree on the sign, and span 0.45 eV, or 31% of r²SCAN+rVV10's value. RPBE, without dispersion, has the same sign as r²SCAN+rVV10.", "zero_point_term_to_add_eV": {"r²SCAN+rVV10": 0.03}}, {"quantity": "reaction energy before anything leaves", "definition": "The energy of the path's end less that of the surface before the step.", "eV": {"r²SCAN+rVV10": 0.43, "HSE06-D3(BJ)": 0.42, "rev-vdW-DF2": 0.17, "RPBE": 0.18}, "agreement": "The slab's 3 methods with dispersion agree on the sign, and span 0.26 eV, or 60% of r²SCAN+rVV10's value. RPBE, without dispersion, has the same sign as r²SCAN+rVV10.", "zero_point_term_to_add_eV": {"r²SCAN+rVV10": 0.12}}, {"quantity": "desorption energy of what leaves", "definition": "The energy of the products apart less that of the path's end. It includes the surface's relaxation afterwards, and no barrier to it was searched for.", "eV": {"r²SCAN+rVV10": 1.02, "HSE06-D3(BJ)": 0.95, "rev-vdW-DF2": 0.83, "RPBE": 0.49}, "agreement": "The slab's 3 methods with dispersion agree on the sign, and span 0.19 eV, or 19% of r²SCAN+rVV10's value. RPBE, without dispersion, has the same sign as r²SCAN+rVV10.", "zero_point_term_to_add_eV": {"r²SCAN+rVV10": -0.1}}], "rate_constants": {"about": "log₁₀ of rates in s⁻¹ over one saddle at one site, by harmonic transition-state theory. Each takes its method's energies, and r²SCAN+rVV10's quantum vibrations of the atoms that the zero-point terms cover, with those under 50 cm⁻¹ raised to that. The spread is that of the methods with dispersion. It isn't the whole error, since tunnelling, other paths, anharmonic motion and the other atoms' entropy are left out. None is given where a barrier is too low for the theory, or from a molecule that the method binds by under 3kT. They haven't been checked against measurements, and aren't rates of growth or etching.", "tables": [{"of": "From the surface before the step over the saddle. The products lie above this saddle, so the whole step can be far slower.", "rates": [{"celsius": 400, "log10_per_second": {"r²SCAN+rVV10": 4.5, "HSE06-D3(BJ)": 4.3, "rev-vdW-DF2": 6.3, "RPBE": 6.5}, "spread_in_decades": 2.0}, {"celsius": 550, "log10_per_second": {"r²SCAN+rVV10": 6.2, "HSE06-D3(BJ)": 6.0, "rev-vdW-DF2": 7.6, "RPBE": 7.8}, "spread_in_decades": 1.6}, {"celsius": 700, "log10_per_second": {"r²SCAN+rVV10": 7.4, "HSE06-D3(BJ)": 7.2, "rev-vdW-DF2": 8.6, "RPBE": 8.7}, "spread_in_decades": 1.4}]}, {"of": "Backwards from the path's end over the saddle. The molecule can desorb instead, so this doesn't rank gases by how readily they react.", "rates": [{"celsius": 400, "log10_per_second": {"r²SCAN+rVV10": 7.4, "HSE06-D3(BJ)": 7.1, "rev-vdW-DF2": 7.2, "RPBE": 7.5}, "spread_in_decades": 0.3}, {"celsius": 550, "log10_per_second": {"r²SCAN+rVV10": 8.4, "HSE06-D3(BJ)": 8.1, "rev-vdW-DF2": 8.2, "RPBE": 8.4}, "spread_in_decades": 0.3}, {"celsius": 700, "log10_per_second": {"r²SCAN+rVV10": 9.0, "HSE06-D3(BJ)": 8.8, "rev-vdW-DF2": 8.9, "RPBE": 9.1}, "spread_in_decades": 0.2}]}]}, "states": {"about": "All of these are r²SCAN+rVV10's, unless a key names another method. An atom's number is its place in the cell, and a bonded neighbour is any atom within about 1.3 times the sum of the covalent radii, which at a saddle can be a mere contact. Energies count from the surface before the step, with any arriving gas far away. An imaginary wavenumber is from DFT's curvature along a direction that the optimiser's model gave, so its size is a lower limit. Stiff vibrations are the harmonic ones above 1300 cm⁻¹, of the atoms around the reacting bonds alone. Atoms' moments are Hirshfeld's. A slab's gap and edges are those of the whole thin slab at its k-points, surface states and underside included, so they aren't the material's own. Those points omit Γ, so they can overstate even the slab's gap, and serve only to compare states. Where a molecule has no bound empty level, its LUMO is a state of its box. The dipole is the whole cell's, and is positive where its positive end is on top.", "in_order": [{"state": "the surface before the step", "is": "a minimum", "energy_eV": 0.0, "lengths_Å": {"O126–H125": 3.0, "In3–H125": 1.74, "In6–O126": 2.22}, "stiff_vibrations_per_cm": [1738, 3778], "bonded_neighbours_Å": {"In3": "H125 1.74, N13 2.18, N17 2.19, N15 2.21", "In6": "N16 2.13, N17 2.14, N20 2.18, O126 2.22", "H125": "In3 1.74", "O126": "H127 0.96, In6 2.22, In1 2.23"}, "bader_charges_e": {"In3": 1.43, "In6": 1.61, "H125": -0.37, "O126": -1.26}, "gap_eV": {"r²SCAN+rVV10": 1.35, "HSE06-D3(BJ)": 1.98}, "band_edges_from_the_vacuum_eV": {"r²SCAN+rVV10": {"highest_filled": -6.39, "lowest_empty": -5.04}, "HSE06-D3(BJ)": {"highest_filled": -6.83, "lowest_empty": -4.85}}, "dipole_e_Å": 0.94}, {"state": "the path's start", "is": "a minimum", "energy_eV": 0.0, "lengths_Å": {"O126–H125": 3.01, "In3–H125": 1.74, "In6–O126": 2.22}}, {"state": "the saddle", "is": "a saddle", "energy_eV": 1.26, "lengths_Å": {"O126–H125": 1.47, "In3–H125": 1.89, "In6–O126": 2.12}, "angles_deg": {"In3–H125–O126": 140, "In6–O126–H125": 101}, "imaginary_wavenumber_per_cm": 1080, "stiff_vibrations_per_cm": [3786], "bonded_neighbours_Å": {"In3": "H125 1.89, N15 2.21, N13 2.25, N17 2.26", "In6": "O126 2.12, N17 2.14, N16 2.16, N20 2.16", "H125": "In3 1.89", "O126": "H127 0.97, In6 2.12"}, "bader_charges_e": {"In3": 1.1, "In6": 1.62, "H125": 0.06, "O126": -1.16}, "gap_eV": {"r²SCAN+rVV10": 0.61, "HSE06-D3(BJ)": 0.97}, "dipole_e_Å": 1.01, "other_bonds_since_the_reactants": "In1–O126 parted"}, {"state": "the path's end", "is": "a minimum", "energy_eV": 0.43, "lengths_Å": {"O126–H125": 0.97, "In3–H125": 4.07, "In6–O126": 2.31}, "stiff_vibrations_per_cm": [1602, 3576, 3717], "bonded_neighbours_Å": {"In3": "N13 2.17, N17 2.17, N15 2.17", "In6": "N17 2.11, N16 2.12, N20 2.12, O126 2.31", "H125": "O126 0.97", "O126": "H127 0.97, H125 0.97, In6 2.31"}, "bader_charges_e": {"In3": 1.08, "In6": 1.58, "H125": 0.62, "O126": -1.21}, "moments_muB": {"cell": -1.0, "In3": -0.43}, "gap_eV": {"r²SCAN+rVV10": 0.0, "HSE06-D3(BJ)": 0.44}, "dipole_e_Å": 1.45, "other_bonds_since_the_reactants": "In1–O126 parted"}, {"state": "the surface after the step", "is": "a minimum", "bonded_neighbours_Å": {"In3": "N13 2.14, N15 2.14, N17 2.14", "In6": "N16 2.11, N17 2.11, N20 2.11"}, "bader_charges_e": {"In3": 1.27, "In6": 1.39}, "gap_eV": {"r²SCAN+rVV10": 0.4, "HSE06-D3(BJ)": 0.5}, "band_edges_from_the_vacuum_eV": {"r²SCAN+rVV10": {"highest_filled": -4.65, "lowest_empty": -4.25}, "HSE06-D3(BJ)": {"highest_filled": -4.54, "lowest_empty": -4.04}}, "dipole_e_Å": 1.23}, {"state": "the leaving gas", "is": "a molecule of H₂O", "lengths_Å": {"O126–H125": 0.96}, "stiff_vibrations_per_cm": [1642, 3811, 3912], "bonded_neighbours_Å": {"H125": "O126 0.96", "O126": "H125 0.96, H127 0.96"}, "bader_charges_e": {"H125": 0.57, "O126": -1.14}, "homo_lumo_gap_eV": {"r²SCAN+rVV10": 7.22, "HSE06-D3(BJ)": 7.97}}]}, "structures": {"about": "Positions in Å of the reacting groups and the atoms that hold them, with the vacuum along +z. The slab is periodic in its plane, so two bonded atoms may be printed a cell apart. The minima and saddles are r²SCAN+rVV10's.", "the path's start": "In1 4.07 0.14 17.15; In3 1.02 1.76 17.41; In6 4.06 3.37 17.14; N13 2.01 0.01 16.57; N15 -1.02 1.73 16.55; N16 5.24 1.77 16.38; N17 2.01 3.53 16.56; N20 5.09 5.23 16.64; H125 0.81 1.84 19.13; O126 3.79 1.76 18.64; H127 3.20 1.76 19.40", "the saddle": "In1 4.06 0.01 16.93; In3 1.05 1.80 17.52; In6 4.02 3.50 17.20; N13 1.99 -0.01 16.56; N15 -0.96 1.73 16.62; N16 5.14 1.78 16.54; N17 2.00 3.58 16.50; N20 5.12 5.27 16.61; H125 2.23 2.23 18.93; O126 3.56 2.82 19.15; H127 3.51 3.43 19.89", "the path's end": "In1 4.08 -0.01 16.97; In3 1.03 1.77 17.31; In6 4.07 3.54 17.03; N13 2.00 -0.03 16.59; N15 -1.02 1.72 16.60; N16 5.16 1.78 16.58; N17 2.01 3.55 16.56; N20 5.14 5.31 16.53; H125 3.17 4.42 19.53; O126 3.97 3.93 19.30; H127 4.73 4.41 19.65"}, "notes_on_the_results": {"doubts": ["As relaxed, the surface differs from the surface as it was built and described: it has gained 1 In–O bond.", "In the path's end the total moment doesn't fit the number of electrons, since levels are partly filled. That is no true spin state of one reacting site.", "The single point of the path's end has a force of 0.39 eV/Å, where the run that made its structure had 0.02.", "The program warned of the electronic state or energy of the path's end (changed spin)."]}, "run_times": ["relaxations with the learned potential PET-MAD and D3(BJ) (127 atoms): 108 s on 8 vCPUs (AMD EPYC).", "search for the step's paths with the learned potential PET-MAD and D3(BJ) (127 atoms): 2,701 s on 16 vCPUs (AMD EPYC).", "r²SCAN+rVV10 relaxation in our DFT code, with the learned potential PET-MAD choosing the steps, 3 runs (124 to 127 atoms): 118 to 524 s each on 16 vCPUs (AMD EPYC).", "r²SCAN+rVV10 single point in our DFT code, with a search for lower electronic states, 7 runs (124 to 127 atoms): 228 to 2,187 s each on 16 vCPUs (AMD EPYC, Intel Xeon).", "r²SCAN+rVV10 search for saddles and their ends in our DFT code, with the learned potential PET-MAD choosing the steps (127 atoms): 2,574 s on 16 vCPUs (AMD EPYC).", "r²SCAN+rVV10 relaxation of a molecule in our DFT code, with the learned potential PET-MAD choosing the steps (3 atoms): 19 s on 8 vCPUs (AMD EPYC).", "r²SCAN+rVV10 single point of a molecule in our DFT code, with a search for lower electronic states (3 atoms): 46 s on 8 vCPUs (AMD EPYC 9755).", "rev-vdW-DF2 single point of a molecule in our DFT code, with a search for lower electronic states (3 atoms): 25 s on 8 vCPUs (Intel Xeon).", "RPBE single point of a molecule in our DFT code, with a search for lower electronic states (3 atoms): 12 s on 8 vCPUs (AMD EPYC).", "HSE06-D3(BJ) single point of a molecule in our DFT code, with a search for lower electronic states (3 atoms): 20 s on 8 vCPUs (AMD EPYC).", "rev-vdW-DF2 single point in our DFT code, with a search for lower electronic states (127 atoms): 177 s on 16 vCPUs (AMD EPYC).", "RPBE single point in our DFT code, with a search for lower electronic states (127 atoms): 179 s on 16 vCPUs (AMD EPYC 9755).", "HSE06-D3(BJ) single point in our DFT code, with a search for lower electronic states (127 atoms): 1,114 s on 16 vCPUs (AMD EPYC).", "rev-vdW-DF2 single points on 3 structures in our DFT code, with a search for lower electronic states (127 atoms): 1,157 s on 16 vCPUs (Intel Xeon).", "RPBE single points on 3 structures in our DFT code, with a search for lower electronic states (127 atoms): 1,123 s on 16 vCPUs (Intel Xeon).", "HSE06-D3(BJ) single points on 3 structures in our DFT code, with a search for lower electronic states (127 atoms): 110 s on one H100.", "r²SCAN+rVV10 force constants by finite differences in our DFT code, 4 runs (124 to 127 atoms): 1,182 to 4,751 s each on 16 vCPUs (AMD EPYC, Intel Xeon).", "r²SCAN+rVV10 force constants by finite differences in our DFT code (3 atoms): 79 s on 8 vCPUs (Intel Xeon)."]}